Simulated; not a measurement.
{"series": "dissociative adsorption, as the site changes (reaction: PH₃(g) → PH₂* + H*; crystal: Si; face: (001)-2×1 with rebonded SB steps; cover of the other sites: none)", "what_changes": "the site", "about": "These values are gathered from the members' own records, and the series may have further members that aren't given here. A pair of members is compared in the methods that have both. The methods disagree on it if two put it in opposite orders, each by more than any stated margin, and it's otherwise too close to tell if one is within that margin. Signs are counted likewise. A percentage is null where the mean size is within the margin. Agreement between methods doesn't show that they're right.", "quantities": [{"quantity": "the barrier from the lowest earlier minimum on the surface to the saddle, in eV", "methods_and_checks": ["Plane-wave PAW DFT on slabs in the DFT code, with no zero-point terms. A learned potential proposed the structures, r²SCAN+rVV10 converged them, and any other method is a single point on those. This sort of step missed our check against measurements. Against 3 measured activation energies of hydrides' and HCl's sticking on Si(001) and Ge(001), with zero-point terms added and the lowest of our mechanisms for each, r²SCAN+rVV10 was off by 0.33 eV on average (98% of their mean size), and too low in each. On the same structures the error was 0.26 eV (77%) in HSE06-D3(BJ), 0.21 eV (62%) in rev-vdW-DF2, 0.19 eV (57%) in RPBE. An apparent activation energy of sticking is only a rough measure of the saddle's energy from the gas. RPBE has no dispersion term, so can put a state that dispersion binds, as it does a large adsorbed molecule, far too high. The methods' agreement is therefore also counted without it."], "members": [{"member": "at the two atoms of the upper terrace's last dimer (bare Si and bare Si)", "note": "Its own record lists a doubt. In one of its states a bare dimer is flat, and the methods disagree on what that costs.", "r²SCAN+rVV10": 0.85, "HSE06-D3(BJ)": 0.87, "rev-vdW-DF2": 0.77, "RPBE": 0.71}, {"member": "at two neighbouring rebonded atoms at a step's foot (bare Si and bare Si)", "note": "Its own record lists a doubt.", "r²SCAN+rVV10": 0.21, "HSE06-D3(BJ)": 0.26, "rev-vdW-DF2": 0.22, "RPBE": 0.23}], "agreement": {"margin": 0.03, "all methods but RPBE": {"on_each_member's_sign": {"agree": 2, "disagree": 0}, "on_each_pair's_order": {"agree": 1, "disagree": 0}}, "all methods": {"on_each_member's_sign": {"agree": 2, "disagree": 0}, "on_each_pair's_order": {"agree": 1, "disagree": 0}}, "HSE06-D3(BJ) against r²SCAN+rVV10": {"on_each_member's_sign": {"agree": 2, "disagree": 0}, "on_each_pair's_order": {"agree": 1, "disagree": 0}, "mean_difference": 0.035, "mean_absolute_difference_as_percent_of_the_mean_size": 6.6, "mean_absolute_difference_in_changes_between_members_as_percent_of_their_mean_size": 4.7}, "rev-vdW-DF2 against r²SCAN+rVV10": {"on_each_member's_sign": {"agree": 2, "disagree": 0}, "on_each_pair's_order": {"agree": 1, "disagree": 0}, "mean_difference": -0.035, "mean_absolute_difference_as_percent_of_the_mean_size": 8.5, "mean_absolute_difference_in_changes_between_members_as_percent_of_their_mean_size": 14.1}, "RPBE against r²SCAN+rVV10": {"on_each_member's_sign": {"agree": 2, "disagree": 0}, "on_each_pair's_order": {"agree": 1, "disagree": 0}, "mean_difference": -0.06, "mean_absolute_difference_as_percent_of_the_mean_size": 15.1, "mean_absolute_difference_in_changes_between_members_as_percent_of_their_mean_size": 25.0}}}, {"quantity": "the largest rise on the whole way from the reactants to the products, any desorption included, in eV", "methods_and_checks": ["Plane-wave PAW DFT on slabs in the DFT code, with no zero-point terms. A learned potential proposed the structures, r²SCAN+rVV10 converged them, and any other method is a single point on those. This sort of step missed our check against measurements. Against 3 measured activation energies of hydrides' and HCl's sticking on Si(001) and Ge(001), with zero-point terms added and the lowest of our mechanisms for each, r²SCAN+rVV10 was off by 0.33 eV on average (98% of their mean size), and too low in each. On the same structures the error was 0.26 eV (77%) in HSE06-D3(BJ), 0.21 eV (62%) in rev-vdW-DF2, 0.19 eV (57%) in RPBE. An apparent activation energy of sticking is only a rough measure of the saddle's energy from the gas. RPBE has no dispersion term, so can put a state that dispersion binds, as it does a large adsorbed molecule, far too high. The methods' agreement is therefore also counted without it."], "members": [{"member": "at the two atoms of the upper terrace's last dimer (bare Si and bare Si)", "note": "Its own record lists a doubt. In one of its states a bare dimer is flat, and the methods disagree on what that costs.", "r²SCAN+rVV10": 0.85, "HSE06-D3(BJ)": 0.87, "rev-vdW-DF2": 0.77, "RPBE": 0.71}, {"member": "at two neighbouring rebonded atoms at a step's foot (bare Si and bare Si)", "note": "Its own record lists a doubt.", "r²SCAN+rVV10": 0.21, "HSE06-D3(BJ)": 0.26, "rev-vdW-DF2": 0.22, "RPBE": 0.23}], "agreement": {"margin": 0.03, "all methods but RPBE": {"on_each_member's_sign": {"agree": 2, "disagree": 0}, "on_each_pair's_order": {"agree": 1, "disagree": 0}}, "all methods": {"on_each_member's_sign": {"agree": 2, "disagree": 0}, "on_each_pair's_order": {"agree": 1, "disagree": 0}}, "HSE06-D3(BJ) against r²SCAN+rVV10": {"on_each_member's_sign": {"agree": 2, "disagree": 0}, "on_each_pair's_order": {"agree": 1, "disagree": 0}, "mean_difference": 0.035, "mean_absolute_difference_as_percent_of_the_mean_size": 6.6, "mean_absolute_difference_in_changes_between_members_as_percent_of_their_mean_size": 4.7}, "rev-vdW-DF2 against r²SCAN+rVV10": {"on_each_member's_sign": {"agree": 2, "disagree": 0}, "on_each_pair's_order": {"agree": 1, "disagree": 0}, "mean_difference": -0.035, "mean_absolute_difference_as_percent_of_the_mean_size": 8.5, "mean_absolute_difference_in_changes_between_members_as_percent_of_their_mean_size": 14.1}, "RPBE against r²SCAN+rVV10": {"on_each_member's_sign": {"agree": 2, "disagree": 0}, "on_each_pair's_order": {"agree": 1, "disagree": 0}, "mean_difference": -0.06, "mean_absolute_difference_as_percent_of_the_mean_size": 15.1, "mean_absolute_difference_in_changes_between_members_as_percent_of_their_mean_size": 25.0}}}, {"quantity": "the saddle's energy from the gas, in eV", "methods_and_checks": ["Plane-wave PAW DFT on slabs in the DFT code, with no zero-point terms. A learned potential proposed the structures, r²SCAN+rVV10 converged them, and any other method is a single point on those. This sort of step missed our check against measurements. Against 3 measured activation energies of hydrides' and HCl's sticking on Si(001) and Ge(001), with zero-point terms added and the lowest of our mechanisms for each, r²SCAN+rVV10 was off by 0.33 eV on average (98% of their mean size), and too low in each. On the same structures the error was 0.26 eV (77%) in HSE06-D3(BJ), 0.21 eV (62%) in rev-vdW-DF2, 0.19 eV (57%) in RPBE. An apparent activation energy of sticking is only a rough measure of the saddle's energy from the gas. RPBE has no dispersion term, so can put a state that dispersion binds, as it does a large adsorbed molecule, far too high. The methods' agreement is therefore also counted without it."], "members": [{"member": "at the two atoms of the upper terrace's last dimer (bare Si and bare Si)", "note": "Its own record lists a doubt. In one of its states a bare dimer is flat, and the methods disagree on what that costs.", "r²SCAN+rVV10": -0.43, "HSE06-D3(BJ)": -0.54, "rev-vdW-DF2": -0.34, "RPBE": -0.03}, {"member": "at two neighbouring rebonded atoms at a step's foot (bare Si and bare Si)", "note": "Its own record lists a doubt.", "r²SCAN+rVV10": -1.14, "HSE06-D3(BJ)": -1.26, "rev-vdW-DF2": -0.95, "RPBE": -0.56}], "agreement": {"margin": 0.03, "all methods but RPBE": {"on_each_member's_sign": {"agree": 2, "disagree": 0}, "on_each_pair's_order": {"agree": 1, "disagree": 0}}, "all methods": {"on_each_member's_sign": {"agree": 1, "disagree": 0, "too_close_to_tell": 1}, "on_each_pair's_order": {"agree": 1, "disagree": 0}}, "HSE06-D3(BJ) against r²SCAN+rVV10": {"on_each_member's_sign": {"agree": 2, "disagree": 0}, "on_each_pair's_order": {"agree": 1, "disagree": 0}, "mean_difference": -0.115, "mean_absolute_difference_as_percent_of_the_mean_size": 14.6, "mean_absolute_difference_in_changes_between_members_as_percent_of_their_mean_size": 1.4}, "rev-vdW-DF2 against r²SCAN+rVV10": {"on_each_member's_sign": {"agree": 2, "disagree": 0}, "on_each_pair's_order": {"agree": 1, "disagree": 0}, "mean_difference": 0.14, "mean_absolute_difference_as_percent_of_the_mean_size": 17.8, "mean_absolute_difference_in_changes_between_members_as_percent_of_their_mean_size": 14.1}, "RPBE against r²SCAN+rVV10": {"on_each_member's_sign": {"agree": 1, "disagree": 0, "too_close_to_tell": 1}, "on_each_pair's_order": {"agree": 1, "disagree": 0}, "mean_difference": 0.49, "mean_absolute_difference_as_percent_of_the_mean_size": 62.4, "mean_absolute_difference_in_changes_between_members_as_percent_of_their_mean_size": 25.4}}}, {"quantity": "the adsorption energy, in eV", "methods_and_checks": ["Plane-wave PAW DFT on slabs in the DFT code, with no zero-point terms. A learned potential proposed the structures, r²SCAN+rVV10 converged them, and any other method is a single point on those. This sort of step missed our check against measurements. Against 3 measured activation energies of hydrides' and HCl's sticking on Si(001) and Ge(001), with zero-point terms added and the lowest of our mechanisms for each, r²SCAN+rVV10 was off by 0.33 eV on average (98% of their mean size), and too low in each. On the same structures the error was 0.26 eV (77%) in HSE06-D3(BJ), 0.21 eV (62%) in rev-vdW-DF2, 0.19 eV (57%) in RPBE. An apparent activation energy of sticking is only a rough measure of the saddle's energy from the gas. RPBE has no dispersion term, so can put a state that dispersion binds, as it does a large adsorbed molecule, far too high. The methods' agreement is therefore also counted without it."], "members": [{"member": "at the two atoms of the upper terrace's last dimer (bare Si and bare Si)", "note": "Its own record lists a doubt. In one of its states a bare dimer is flat, and the methods disagree on what that costs.", "r²SCAN+rVV10": -1.28, "HSE06-D3(BJ)": -1.41, "rev-vdW-DF2": -1.11, "RPBE": -0.74}, {"member": "at two neighbouring rebonded atoms at a step's foot (bare Si and bare Si)", "note": "Its own record lists a doubt.", "r²SCAN+rVV10": -1.35, "HSE06-D3(BJ)": -1.51, "rev-vdW-DF2": -1.17, "RPBE": -0.79}], "agreement": {"margin": 0.03, "all methods but RPBE": {"on_each_member's_sign": {"agree": 2, "disagree": 0}, "on_each_pair's_order": {"agree": 1, "disagree": 0}}, "all methods": {"on_each_member's_sign": {"agree": 2, "disagree": 0}, "on_each_pair's_order": {"agree": 1, "disagree": 0}}, "HSE06-D3(BJ) against r²SCAN+rVV10": {"on_each_member's_sign": {"agree": 2, "disagree": 0}, "on_each_pair's_order": {"agree": 1, "disagree": 0}, "mean_difference": -0.145, "mean_absolute_difference_as_percent_of_the_mean_size": 11.0, "mean_absolute_difference_in_changes_between_members_as_percent_of_their_mean_size": 42.9}, "rev-vdW-DF2 against r²SCAN+rVV10": {"on_each_member's_sign": {"agree": 2, "disagree": 0}, "on_each_pair's_order": {"agree": 1, "disagree": 0}, "mean_difference": 0.175, "mean_absolute_difference_as_percent_of_the_mean_size": 13.3, "mean_absolute_difference_in_changes_between_members_as_percent_of_their_mean_size": 14.3}, "RPBE against r²SCAN+rVV10": {"on_each_member's_sign": {"agree": 2, "disagree": 0}, "on_each_pair's_order": {"agree": 1, "disagree": 0}, "mean_difference": 0.55, "mean_absolute_difference_as_percent_of_the_mean_size": 41.8, "mean_absolute_difference_in_changes_between_members_as_percent_of_their_mean_size": 28.6}}}, {"quantity": "the reaction energy, in eV", "methods_and_checks": ["Plane-wave PAW DFT on slabs in the DFT code, with no zero-point terms. A learned potential proposed the structures, r²SCAN+rVV10 converged them, and any other method is a single point on those. This sort of step missed our check against measurements. Against 3 measured activation energies of hydrides' and HCl's sticking on Si(001) and Ge(001), with zero-point terms added and the lowest of our mechanisms for each, r²SCAN+rVV10 was off by 0.33 eV on average (98% of their mean size), and too low in each. On the same structures the error was 0.26 eV (77%) in HSE06-D3(BJ), 0.21 eV (62%) in rev-vdW-DF2, 0.19 eV (57%) in RPBE. An apparent activation energy of sticking is only a rough measure of the saddle's energy from the gas. RPBE has no dispersion term, so can put a state that dispersion binds, as it does a large adsorbed molecule, far too high. The methods' agreement is therefore also counted without it."], "members": [{"member": "at the two atoms of the upper terrace's last dimer (bare Si and bare Si)", "note": "Its own record lists a doubt. In one of its states a bare dimer is flat, and the methods disagree on what that costs.", "r²SCAN+rVV10": -2.24, "HSE06-D3(BJ)": -2.32, "rev-vdW-DF2": -2.02, "RPBE": -1.71}, {"member": "at two neighbouring rebonded atoms at a step's foot (bare Si and bare Si)", "note": "Its own record lists a doubt.", "r²SCAN+rVV10": -2.58, "HSE06-D3(BJ)": -2.64, "rev-vdW-DF2": -2.29, "RPBE": -1.91}], "agreement": {"margin": 0.03, "all methods but RPBE": {"on_each_member's_sign": {"agree": 2, "disagree": 0}, "on_each_pair's_order": {"agree": 1, "disagree": 0}}, "all methods": {"on_each_member's_sign": {"agree": 2, "disagree": 0}, "on_each_pair's_order": {"agree": 1, "disagree": 0}}, "HSE06-D3(BJ) against r²SCAN+rVV10": {"on_each_member's_sign": {"agree": 2, "disagree": 0}, "on_each_pair's_order": {"agree": 1, "disagree": 0}, "mean_difference": -0.07, "mean_absolute_difference_as_percent_of_the_mean_size": 2.9, "mean_absolute_difference_in_changes_between_members_as_percent_of_their_mean_size": 5.9}, "rev-vdW-DF2 against r²SCAN+rVV10": {"on_each_member's_sign": {"agree": 2, "disagree": 0}, "on_each_pair's_order": {"agree": 1, "disagree": 0}, "mean_difference": 0.255, "mean_absolute_difference_as_percent_of_the_mean_size": 10.6, "mean_absolute_difference_in_changes_between_members_as_percent_of_their_mean_size": 20.6}, "RPBE against r²SCAN+rVV10": {"on_each_member's_sign": {"agree": 2, "disagree": 0}, "on_each_pair's_order": {"agree": 1, "disagree": 0}, "mean_difference": 0.6, "mean_absolute_difference_as_percent_of_the_mean_size": 24.9, "mean_absolute_difference_in_changes_between_members_as_percent_of_their_mean_size": 41.2}}}]}